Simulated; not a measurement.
{"formula": "PbHfO3", "space_group": "Pbam", "property": "relaxed structure and ground state", "method": {"name": "HSEsol", "program": "dft", "in_general": "The crystal is relaxed with density functional theory in a plane-wave PAW code, using HSEsol, a hybrid of PBEsol with a quarter of exact exchange at short range, with spin. DFT starts from a learned potential's guess (PET-MAD or PET-OMat) where that lies near the starting structure, and from the starting structure too where the guess goes far. A few collinear magnetic orders are tried wherever a moment survives, and the relaxation keeps the starting symmetry unless such an order lowers it. All this is at 0 K, for perfectly ordered crystals, without zero-point energy, spin–orbit coupling, a Hubbard U or long-range dispersion forces. Here r²SCAN relaxes each crystal first and searches its magnetic orders. HSEsol then relaxes it again on a coarser k-mesh, and its energy is corrected to the usual mesh by the change that r²SCAN shows between the two. In HSE06, where we tested it, that leaves an error of about 2 meV per atom in an insulator, and up to 20 in a metal. Where both functionals give a crystal no moments and a gap of over 0.15 eV, and r²SCAN shows that the coarser mesh displaces its structure, that is corrected in the same way.", "caveats": ["Spin–orbit coupling, which is left out, may narrow this gap. In our tests on 186 insulators with lead, pooled over methods from PBE and r²SCAN to hybrids and G₀W₀, it took 0.3 eV off the gap in the median, and up to 1.4.", "HSEsol keeps HSE06's screening length, which HSE06's authors chose partly by its agreement with 13 solids' measured band gaps, and this crystal may have been among them."]}, "structure": {"cell": {"a": 5.822, "b": 11.653, "c": 8.12}, "sites": [["Pb", "4g", 0.2062, 0.1297, 0], ["Pb", "4h", 0.1983, 0.1245, 0.5], ["Hf", "8i", 0.2418, 0.3761, 0.2503], ["O", "4e", 0, 0, 0.2943], ["O", "4f", 0, 0.5, 0.2682], ["O", "4g", 0.2007, 0.9024, 0], ["O", "4h", 0.2249, 0.8457, 0.5], ["O", "8i", 0.031, 0.2382, 0.2216]], "relaxed_in": "HSEsol", "starting_structure": "a measured one from the Crystallography Open Database", "before_relaxation": {"space_group": "Pbam", "cell": {"a": 5.84, "b": 11.706, "c": 8.175}, "sites": [["Pb", "4g", 0.2072, 0.1298, 0], ["Pb", "4h", 0.2114, 0.1232, 0.5], ["Hf", "8i", 0.2421, 0.3745, 0.2545], ["O", "4e", 0, 0, 0.2932], ["O", "4f", 0, 0.5, 0.265], ["O", "4g", 0.1996, 0.9017, 0], ["O", "4h", 0.2329, 0.8439, 0.5], ["O", "8i", 0.028, 0.241, 0.219]]}}, "values": {"volume_Å3_per_atom": 13.77, "density_g_per_cm3": 10.46, "formation_energy_eV_per_atom": -2.639, "band_gap_eV": 3.75, "least_direct_gap_eV": 3.75, "magnetic_order": "none"}, "measured": ["Measured at an unlisted temperature: a = 5.840 Å, b = 11.706 Å and c = 8.175 Å (Philosophical Magazine, Part A 79, 847, 1999; COD 1521291). The relaxed volume is 1.4% smaller. In the measured cell, the relaxed fractional coordinates put every atom within 0.08 Å of its measured place."], "notes_on_the_results": {"notes": ["Relaxed PbHfO₃: space group Pbam, 40 atoms in the primitive cell, 13.77 Å³ per atom, 10.46 g/cm³", "Neighbours: Pb1 has 4 O (1 at 2.40, 2 at 2.42 and 1 at 2.65 Å) [PbO₄, all to one side, with angles of 70, 80, 96 and 121°; 4 more O at 3.03 to 3.07 Å]. Pb2 has 8 O at 2.49 to 2.96 Å [1 more O at 3.25 Å]. Hf has 6 O at 2.02 to 2.16 Å [HfO₆ octahedron, angles 82 to 99°]. O1, O3 and O4 have 2 Hf at 2.07 to 2.11 Å (155 to 161° apart) and 2 Pb at 2.40 to 2.65 Å. O2 has 2 Hf at 2.02 Å (172° apart) and 2 Pb at 2.96 Å. O5 has 2 Hf at 2.04 and 2.16 Å (161° apart) and 2 Pb at 2.42 and 2.80 Å. The shortest Pb–Hf distance is 3.34 Å and Pb–Pb 3.71 Å.", "Formation energy: −2.639 eV per atom, from fcc Pb (space group Fm-3m), hcp Hf (space group P6_3/mmc) and O₂ molecules.", "Magnetism: no moments.", "r²SCAN had relaxed the crystal to 14.10 Å³ per atom.", "Band gap (HSEsol): 3.75 eV, direct, at Γ. Spin–orbit coupling, which is left out, may narrow this gap. In our tests on 186 insulators with lead, pooled over methods from PBE and r²SCAN to hybrids and G₀W₀, it took 0.3 eV off the gap in the median, and up to 1.4. On this structure r²SCAN's gap is 3.28 eV, and direct."]}, "run_times": {"this_calculation": ["The learned potential PET-MAD, first guess at the structure, which DFT may not use (40 atoms): 22 s on 4 vCPUs (AMD EPYC).", "r²SCAN single point, 2 runs (40 atoms): 15 s (8 k-points) and 2.0 min (16 k-points, spin-polarised) on 4 vCPUs (AMD EPYC).", "r²SCAN single point, 2 runs (40 atoms, 80 k-points): 23 to 41 s each on 16 vCPUs.", "r²SCAN relaxation (40 atoms, 16 k-points, 7 steps): 2.0 min on 16 vCPUs (Intel Xeon).", "HSEsol relaxation (40 atoms, 8 k-points, 8 steps): 11 min on 16 vCPUs (AMD EPYC).", "r²SCAN single point with band energies, 2 runs (40 atoms, 16 k-points): 13 s (bands at 8 k-points) and 62 s (bands at 58 k-points) on 16 vCPUs.", "HSEsol single point with band energies (40 atoms, 18 k-points, bands at 1 k-point): 1.7 min on 32 vCPUs (AMD EPYC).", "Together these used 5.2 vCPU-hours."]}}